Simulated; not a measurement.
{"formula": "Sc3Mg2Al", "space_group": "P4/mmm", "property": "a calculation that gave no result", "of": {"calculation": "magnetocrystalline anisotropy", "settings": {"functional": "r2SCAN", "self-consistent": false}}, "method": {"name": "magnetocrystalline anisotropy, for the crystal as relaxed in r²SCAN", "program": "dft"}, "caution": "The crystal's structure or ground state is in some doubt; see the notes after the results.", "structure": {"cell": {"a": 3.481, "c": 10.805}, "sites": [["Sc", "1a", 0, 0, 0], ["Sc", "2g", 0, 0, 0.3478], ["Mg", "2h", 0.5, 0.5, 0.1726], ["Al", "1d", 0.5, 0.5, 0.5]], "relaxed_in": "r²SCAN", "starting_structure": "a calculated one from the Alexandria database"}, "ground_state": {"method": "r²SCAN", "program": "dft", "energy_above_hull_meV_per_atom": 19, "magnetic_order": "ferromagnetic", "kind_of_order_is_decided_in_this_method": false}, "notes_on_the_results": {"notes": ["The anisotropy is not settled, since the spins' response to spin–orbit coupling could not be solved.", "The remaining notes are on the crystal's structure and ground state.", "The magnetic order is undecided, since the lowest states are too close to rank with confidence. DFT often gives a metal weak moments that the real one lacks, so this one's may not be real."]}, "run_times": {"this_calculation": ["r²SCAN single point with force-theorem magnetic anisotropy, stopped by an error (6 atoms, 288 k-points, spin-polarised): 17 s on 16 vCPUs (AMD EPYC)."]}}